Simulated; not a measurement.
{"formula": "RbLiMnSe2", "space_group": "I-4m2", "property": "magnetocrystalline anisotropy and orbital moments", "method": {"name": "r²SCAN with spin–orbit coupling, in the projected form, by second variation", "program": "dft", "known_error": "On insulators with first-row d³ or high-spin d⁵ ions in our tests, it missed the measured anisotropy by up to 0.35 meV per magnetic atom. On eight of those in the DFT code, second variation missed by up to 0.13 meV, which was half of that crystal's measured value, and gave the wrong sign for one with a tiny anisotropy. r²SCAN has no unique form for spins that can tilt. On 60 random magnets with small cells, in the DFT code but with older PAW data and coarser k-meshes, the spin–orbit part in its multicollinear form, which we trust less, differed from the projected form's by a median of 21%, and had the other sign for 6. In the projected form, second variation came within 10% of self-consistent runs for 56 of the 58 of those that had both."}, "notes": ["In the calculated order, spins are opposed in all of the Mn–Mn pairs at 4.21 Å and in none at 5.95 Å. The real crystal's pattern can be another.", "The anisotropy is for 0 K, and includes the dipolar energy. We haven't tested the orbital moments against measurements.", "The remaining notes are on the crystal's structure and ground state.", "Without a U, the gap in r²SCAN+rVV10 of a compound with moments on an open d shell can be several times too narrow.", "r²SCAN+rVV10 can choose the wrong magnetic order, or give one to a crystal that really has none."], "structure": {"cell": {"a": 4.207, "c": 13.938}, "sites": [["Rb", "2a", 0, 0, 0], ["Li", "2c", 0, 0.5, 0.25], ["Mn", "2d", 0, 0.5, 0.75], ["Se", "4e", 0, 0, 0.3521]], "relaxed_in": "r²SCAN+rVV10", "starting_structure": "a calculated one, made by putting other elements into a structure from the Materials Project or the Crystallography Open Database and relaxing it with the learned potential PET-OMat"}, "values": {"anisotropy_constant_MJ_per_m3": 0.14, "anisotropy_energy_meV_per_magnetic_atom": 0.11, "easy_axis": "c", "direction_is_clear_of_the_known_error": false, "orbital_moments_μB": {"spins along c": {"Mn": 0.019}, "spins along [1 −1 0]": {"Mn": 0.015}}}, "ground_state": {"method": "r²SCAN+rVV10", "program": "dft", "energy_above_hull_meV_per_atom": 0, "magnetic_order": "antiferromagnetic"}, "notes_on_the_results": {"notes": ["Spin–orbit coupling is added to the collinear state by second variation. In r²SCAN the spin moments within atomic spheres are Mn ±4.19 μB. Without spin–orbit coupling, and on a rough k-mesh, the gap is about 2.4 eV.", "The easiest direction comes out as c. Spins along [1 −1 0] cost 0.105 meV per magnetic atom more, and along [110], the hardest, 0.107. The barrier between the first two is K = 0.137 MJ/m³. In our tests on insulators semilocal functionals have missed by as much as this K, so which direction is easiest is in some doubt. The order has less symmetry than the crystal, and this is for the domain whose spins are reversed by the shortest step along [1 −1 1] and kept by that along [111].", "In meV per magnetic atom, the energy along [1 −1 0] less that along c is made of +0.078 from spin–orbit coupling in second variation and +0.027 from the dipolar fields between the atoms (without a sample's shape). Half the change in each element's spin–orbit energy is Rb −0.001, Li +0.000, Mn +0.047, Se +0.034. That splits what two elements cause together equally between them, and would add up to the first part if second order were exact.", "Orbital moments are means over a site's atoms, projected on orthogonalised (Löwdin) atomic orbitals, in second variation, and positive where parallel to the atom's spin.", "The dipolar part is summed over the spin density of the run without spin–orbit coupling. It leaves out each atom's field on itself, taking an atom to be all the points that lie nearest to it. With touching spheres as the atoms, it would be +0.029 meV per magnetic atom, in place of +0.027.", "In its projected form, r²SCAN sees the spin density only along the direction that is being tested, so a tilt of the spins away from that direction has no exchange field.", "The finest k-mesh has 288 points, with a smearing of 0.05 eV. The directions are compared by their free energies at that smearing. The PAW data and the cutoff, of 528 eV, are the defaults of the DFT code."]}, "run_times": {"this_property": ["r²SCAN single point (10 atoms, 36 k-points, spin-polarised): 8 s on 4 vCPUs (Intel Xeon).", "NumPy and SciPy, dipolar sum over the spin density: 3 s on 4 vCPUs (Intel Xeon).", "r²SCAN single point with force-theorem magnetic anisotropy, continued from the converged state, 2 runs (10 atoms, 36 k-points, spin-polarised): 26 s and 70 s (288-point k-mesh for the non-self-consistent bands) on 4 vCPUs (Intel Xeon).", "Together these used 7.1 vCPU-minutes."]}}